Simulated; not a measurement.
{"formula": "Na3YSc2Se6", "space_group": "C2/m", "property": "band gap", "method": {"name": "HSE06, without phonons or spin–orbit coupling, but for the values that name the coupling", "program": "dft", "known_error": "In our tests on 150 semiconductors to which it gave 1 to 4 eV, HSE06 missed the measured gap by 0.3 eV on average, and was up to about 1 eV too narrow in ionic ones."}, "notes": ["HSE06's band edges were sought on its k-mesh, at points where the ground state's bands lie at or near their edges, and where its own levels pointed to a narrower gap. So a place that symmetry doesn't fix is usually taken from those bands, and is only rough.", "The change that spin–orbit coupling makes to the gap is from HSE06 made self-consistent with it.", "In our tests on 16 gaps under 4 eV, HSE06 with the coupling was 0.2 eV narrower than measured on average, and it can be 1 eV narrower in an ionic crystal.", "Coordinates of k are in the reciprocal axes of the conventional cell."], "values": {"band_gap_eV": 2.37, "gap_type": "indirect", "valence_top_at": "Γ", "conduction_bottom_at": "zone-boundary point k = (0, 1, 0)", "least_direct_gap_eV": 2.97, "least_direct_gap_at": "near k = (0.01, 0.76, 0)", "band_gap_with_spin_orbit_eV": 2.22, "least_direct_gap_with_spin_orbit_eV": 2.93}, "structure": {"cell": {"a": 6.923, "b": 11.995, "c": 7.275, "beta": 108.55}, "sites": [["Na", "2a", 0, 0, 0], ["Na", "4g", 0, 0.3356, 0], ["Y", "2d", 0, 0.5, 0.5], ["Sc", "4h", 0, 0.1671, 0.5], ["Se", "4i", 0.229, 0, 0.7234], ["Se", "8j", 0.2474, 0.3273, 0.7231]], "relaxed_in": "r²SCAN", "starting_structure": "a calculated one from the Alexandria database"}, "ground_state": {"method": "r²SCAN", "program": "dft", "energy_above_hull_meV_per_atom": 7, "band_gap_eV": 1.83, "magnetic_order": "none"}, "run_times": {"this_property": ["HSE06 single point with band energies, 2 runs (12 atoms): 13 s (18 k-points, bands at 5 k-points) and 26 s (36 k-points, bands at 4 k-points) on 16 vCPUs.", "r²SCAN+SOC single point with band energies (12 atoms, 3×3×3 k-mesh, with a search for the band edges over many further k-points): 11 s on 16 vCPUs (Intel Xeon).", "HSE06+SOC single point with band energies (12 atoms, 18 k-points, bands at 2 k-points): 1.9 min on 32 vCPUs (Intel Xeon).", "Together these used 73 vCPU-minutes."]}}